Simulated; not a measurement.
{"formula": "Li2Cu5Si4O14", "space_group": "P-1", "property": "magnetic ordering temperature, exchange couplings and magnons", "method": {"name": "r²SCAN+U (U = 3 eV on Cu) fit to collinear orders' energies, with a classical Monte Carlo", "program": "The DFT code and UppASD 6.0.2", "known_error": "Our tests had too few crystals with such spins to give its error."}, "notes": ["The couplings are from the energies of collinear orders, with the relaxed crystal held. 85 runs were made, in cells of up to 50 atoms. The k-meshes have 18 to 36 points.", "The magnons are from linear spin-wave theory without anisotropy.", "Without a U, this fit gave KCuF₃ five times its measured temperature, so with spins on Cu its temperatures may be far too high.", "The Curie–Weiss temperature is much rougher than an ordering temperature, and can have the wrong sign where couplings compete.", "A coupling's neighbours are the number of such pairs that an atom of its first site has, on average.", "With the same couplings, quantum spins S would have mean-field and Curie–Weiss temperatures (S + 1)/S times as large as these classical ones.", "With a U the couplings and magnons may still be too strong. Classical spins order too low, which can hide that in the temperature.", "An element's sites are numbered as they come in the structure.", "The remaining notes are on the crystal's structure and ground state.", "In our tests on ten oxides and oxychlorides of divalent Cu, the gap in r²SCAN with a U missed measured ones by 0.4 eV on average, and was from 1.0 too narrow to 0.4 too wide.", "r²SCAN+U can choose the wrong magnetic order, or give one to a crystal that really has none."], "structure": {"cell": {"a": 5.442, "b": 7.402, "c": 7.756, "alpha": 114.7, "beta": 90.5, "gamma": 105.95}, "sites": [["Li", "2i", 0.234, 0.1094, 0.4495], ["Cu", "1a", 0, 0, 0], ["Cu", "2i", 0.0804, 0.3876, 0.8153], ["Cu", "2i", 0.3371, 0.4222, 0.2885], ["Si", "2i", 0.2012, 0.7853, 0.5987], ["Si", "2i", 0.4975, 0.2269, 0.8595], ["O", "2i", 0.031, 0.1852, 0.2668], ["O", "2i", 0.1072, 0.8239, 0.4215], ["O", "2i", 0.2075, 0.6516, 0.038], ["O", "2i", 0.2911, 0.5822, 0.5483], ["O", "2i", 0.3028, 0.2276, 0.0177], ["O", "2i", 0.4106, 0.3351, 0.732], ["O", "2i", 0.4662, 0.9821, 0.7184]], "relaxed_in": "r²SCAN+U (U = 3 eV on Cu)", "starting_structure": "a measured one from the Crystallography Open Database"}, "values": {"neel_temperature_K": 20, "mean_field_temperature_K": 38, "curie_weiss_temperature_K": -15, "model_keeps_the_order": true, "magnon_bandwidth_meV": 25, "fastest_magnon_speed_km_per_s": 5.6, "slowest_magnon_speed_km_per_s": 1.3, "mean_spins_with_what_they_induce_μB": {"Cu1": 1.0, "Cu2": 1.0, "Cu3": 1.0}, "chief_couplings": [{"pair": "Cu2–Cu2", "distance_Å": 2.93, "neighbours": 1, "spins": "parallel", "J_meV": 3.94}, {"pair": "Cu2–Cu2", "distance_Å": 4.84, "neighbours": 1, "spins": "opposed", "J_meV": 0.09}, {"pair": "Cu2–Cu2", "distance_Å": 5.44, "neighbours": 2, "spins": "opposed", "J_meV": 0.15}, {"pair": "Cu2–Cu2", "distance_Å": 7.27, "neighbours": 1, "spins": "opposed", "J_meV": -0.04}, {"pair": "Cu2–Cu2", "distance_Å": 7.4, "neighbours": 2, "spins": "parallel", "J_meV": -0.04}, {"pair": "Cu1–Cu3", "distance_Å": 3.01, "neighbours": 2, "spins": "opposed", "J_meV": -4.43}, {"pair": "Cu1–Cu3", "distance_Å": 6.0, "neighbours": 2, "spins": "parallel", "J_meV": 0.05}, {"pair": "Cu1–Cu3", "distance_Å": 6.07, "neighbours": 2, "spins": "opposed", "J_meV": 0.09}, {"pair": "Cu2–Cu3", "distance_Å": 3.24, "neighbours": 1, "spins": "opposed", "J_meV": -0.33}, {"pair": "Cu2–Cu3", "distance_Å": 3.35, "neighbours": 1, "spins": "parallel", "J_meV": 1.41}, {"pair": "Cu2–Cu3", "distance_Å": 3.8, "neighbours": 1, "spins": "opposed", "J_meV": 0.08}, {"pair": "Cu2–Cu3", "distance_Å": 4.41, "neighbours": 1, "spins": "opposed", "J_meV": -1.05}, {"pair": "Cu2–Cu3", "distance_Å": 5.47, "neighbours": 1, "spins": "parallel", "J_meV": 0.2}, {"pair": "Cu2–Cu3", "distance_Å": 7.02, "neighbours": 1, "spins": "opposed", "J_meV": -0.11}, {"pair": "Cu2–Cu3", "distance_Å": 7.13, "neighbours": 1, "spins": "opposed", "J_meV": -0.03}, {"pair": "Cu1–Cu2", "distance_Å": 4.3, "neighbours": 2, "spins": "parallel", "J_meV": 0.03}, {"pair": "Cu1–Cu2", "distance_Å": 5.44, "neighbours": 2, "spins": "opposed", "J_meV": 0.14}, {"pair": "Cu1–Cu2", "distance_Å": 5.7, "neighbours": 2, "spins": "parallel", "J_meV": 0.16}, {"pair": "Cu1–Cu2", "distance_Å": 6.26, "neighbours": 2, "spins": "opposed", "J_meV": -1.7}, {"pair": "Cu3–Cu3", "distance_Å": 4.99, "neighbours": 1, "spins": "parallel", "J_meV": 0.31}, {"pair": "Cu3–Cu3", "distance_Å": 5.27, "neighbours": 1, "spins": "opposed", "J_meV": -2.41}, {"pair": "Cu3–Cu3", "distance_Å": 6.02, "neighbours": 1, "spins": "parallel", "J_meV": -0.8}, {"pair": "Cu3–Cu3", "distance_Å": 7.43, "neighbours": 1, "spins": "opposed", "J_meV": -0.04}]}, "ground_state": {"method": "r²SCAN+U", "program": "dft", "energy_above_hull_meV_per_atom": 22, "magnetic_order": "antiferromagnetic"}, "notes_on_the_results": {"notes": ["They are fitted to E = −Σ J e·e over pairs of unit vectors, so a positive J favours parallel spins. There are 45 couplings, out to 7.4 Å, which take in those of longer bonds. Of the couplings, 22 are too small to tell from none, and taken as none. The fit has no separate term for 3 bonds within that reach. The fit misses the energies by 0.03 meV per spin, where those energies span 9.5 meV per spin.", "All of one atom's couplings add up to: Cu1 +12.3, Cu2 +8.31, Cu3 +9.42 meV. In such a sum each counts as positive where it favours this order. In the model, parallel spins lie 6.7 meV per spin above this order, with the structure held.", "In the model this order is stable against every small turn, so no spiral, canting or other order lies lower."]}, "run_times": {"this_property": ["r²SCAN+U single point, 85 runs (spin-polarised): from 11 s (25 atoms, 36 k-points) to 80 s (50 atoms, 24 k-points) on 16 vCPUs (AMD EPYC), summing to 45 min.", "UppASD, classical Heisenberg Monte Carlo temperature scan with the model's ground state and spin waves (10 spins and 78 couplings per cell, supercells of some thousands of spins): 14 s on 16 vCPUs (Intel Xeon).", "Together these used 12 vCPU-hours."]}}